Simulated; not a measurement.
{"formula": "U2O2Cl4F", "space_group": "Cmmm", "property": "band gap", "method": {"name": "HSE06, without phonons or spin–orbit coupling", "program": "dft", "known_error": "We have no test on such magnets, and in our tests on four magnetic dioxides of actinides HSE06 missed the measured gap by 0.3 eV on average."}, "notes": ["Whether the gap is direct is judged in the zone of the magnetic cell, which is twice as large as the crystal's primitive cell and folds its bands.", "Spin–orbit coupling, which is left out, splits a partly filled f shell, and may change this gap markedly.", "The remaining notes are on the crystal's structure and ground state.", "The ground state's moments on uranium are the spins alone, without the orbital moments that spin–orbit coupling brings. The real moments on uranium, and their order, may be quite different, or they may vanish.", "r²SCAN+U can choose the wrong magnetic order, or give one to a crystal that really has none."], "caution": "Some of these results are doubtful; see the notes after them.", "structure": {"cell": {"a": 8.4, "b": 12.581, "c": 4.12}, "sites": [["U", "4i", 0, 0.184, 0], ["O", "4j", 0, 0.1826, 0.5], ["Cl", "8p", 0.1871, 0.3691, 0], ["F", "2a", 0, 0, 0]], "relaxed_in": "r²SCAN+U (U = 1 eV on uranium)", "starting_structure": "a calculated one, made by putting other elements into a structure from the Materials Project or the Crystallography Open Database and relaxing it with the learned potential PET-OMat"}, "values": {"band_gap_eV": 1.32, "gap_type": "direct", "least_direct_gap_eV": 1.32, "band_gap_with_spin_orbit_eV": null, "sizes_of_the_largest_moments_within_atomic_spheres_μB": {"U": 1.58}}, "ground_state": {"method": "r²SCAN+U", "program": "dft", "energy_above_hull_meV_per_atom": 35, "band_gap_eV": 0.11, "band_gap_with_spin_orbit_eV": 0.08, "magnetic_order": "antiferromagnetic"}, "notes_on_the_results": {"notes": ["HSE06's state is the lower of two that were found with the d or f orbitals filled differently, by 20 meV per atom.", "HSE06 with spin–orbit coupling isn't set up here for magnets. The change that the coupling makes in r²SCAN+U would leave a gap of 1.29 eV, but what it does to this partly filled shell there needn't hold in HSE06.", "The remaining notes are on the crystal's structure and ground state.", "An order of the f orbitals shifts atoms by up to 0.04 Å, which is averaged out in the structure that is given."]}, "run_times": {"this_property": ["HSE06 single point with band energies, 3 runs (18 atoms, 24 k-points, spin-polarised): from 14 min to 24 min (both of those: bands at 6 k-points) on 16 vCPUs (Intel Xeon), summing to 62 min.", "PBEsol+U single point, 2 runs (18 atoms, 6 k-points, spin-polarised): 9 s to 1.8 min each on 4 vCPUs (AMD EPYC).", "PBEsol+U search for the lowest filling of the orbitals (18 atoms, 6 k-points, spin-polarised, light settings): 3.9 min on 4 vCPUs (Intel Xeon 6975P-C).", "Together these used 17 vCPU-hours."]}}